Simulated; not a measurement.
{"formula": "AgPSe", "space_group": "Pnma", "property": "orbital make-up of the electronic states", "method": {"name": "r²SCAN, with Löwdin's projections of the states", "program": "our DFT code", "known_error": "In our tests on 61 crystals, our DFT code and VASP agreed within 0.05 eV on a centre and 1 point on a share nine times in ten, but another choice of orbitals often changes a share by 10 to 60% of itself, and typically moves a centre by 0.1 eV, or by 0.3 for an early metal's d and 0.7 for a metal's p."}, "notes": ["Our DFT code projects the states on free atoms' orbitals, made orthogonal by Löwdin's method, and our own script averages over energy, so counts and shares are approximate.", "A shell's centre is the mean energy of the middle 80% of its filled states, over all its element's atoms, and its marks are the means around their 10% and 90% points. Its count includes its share of the bonds, so a formally empty shell has one too.", "Energies are from the Fermi level, and states are counted down to −12 eV, or −17 for P 3p and Se 4p. A shell may have gaps between its marks, so its centre is a mean and needn't be a level. Weight in a distant band can pull a mark far out, and the centre too.", "Densities of states are of both spins, and are converged to about 5%, except beside narrow peaks and in dips. Those at the Fermi level are averaged over about 0.1 eV, so beside a steep edge they take in its tail.", "The rest of the states lies in shells that aren't named, such as most elements' outer s, or in no orbital, as between the atoms. Most metals' empty p shells aren't projected on, so their neighbours' counts and shares take in part of that weight.", "These states are calculated without spin–orbit coupling, which would split Se 4p.", "The remaining notes are on the crystal's structure and ground state.", "r²SCAN puts Cu's and Ag's filled d levels too high, so such a compound's gap is typically 0.6 to 1.1 eV too narrow, and can close."], "values": {"filled_shells": {"Ag 4d": {"electrons_per_atom": 9.8, "centre_eV": -4.38, "lower_mark_eV": -5.6, "upper_mark_eV": -2.8}, "P 3p": {"electrons_per_atom": 3.3, "centre_eV": null, "lower_mark_eV": null, "upper_mark_eV": -1.8}, "Se 4p": {"electrons_per_atom": 4.6, "centre_eV": -3.48, "lower_mark_eV": -6.6, "upper_mark_eV": -1.0}}, "states_at_the_fermi_level_per_eV_per_atom": 0.14, "mean_states_per_eV_per_atom_in_ranges_from_the_fermi_level": {"−1.5 to 0 eV": 0.4, "−0.3 to 0 eV": 0.11, "0 to 0.3 eV": 0.12, "0 to 1.5 eV": 0.12}, "shares_at_the_fermi_level_percent": {"P 3p": 40, "Se 4p": 34, "Ag 4d": 5, "the rest": 21}, "states_at_the_fermi_level_per_eV_per_atom_of_its_element": {"Ag 4d": 0.021, "P 3p": 0.16, "Se 4p": 0.14}}, "structure": {"cell": {"a": 12.416, "b": 3.653, "c": 6.034}, "sites": [["Ag", "4c", 0.1395, 0.25, 0.0974], ["P", "4c", 0.003, 0.25, 0.38], ["Se", "4c", 0.3391, 0.25, 0.274]], "relaxed_in": "r²SCAN", "starting_structure": "a calculated one from the Alexandria database"}, "ground_state": {"method": "r²SCAN", "program": "our DFT code", "energy_above_hull_meV_per_atom": 62, "magnetic_order": "none"}, "notes_on_the_results": {"notes": ["Part of P 3p lies far down, among the s bands, which pull its lower mark down to −10.8 eV, and can pull its centre too, which comes out at −5.27 eV, so neither is given as a value.", "Within 1.5 eV of the Fermi level the density of states, per eV and atom and averaged over about 0.1 eV, is highest (0.82) at −1.10 eV. Within 1.5 eV of the Fermi level it is lowest (0.067) at +0.60 eV."]}, "run_times": {"this_property": ["Our DFT code, r²SCAN single point with density of states (12 atoms, 180 k-points, 1,188-point k-mesh for the density of states): 33 s on 16 vCPUs (AMD EPYC)."]}}